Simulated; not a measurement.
{"formula": "Li4Co3Mn(PO4)4", "space_group": "Pm", "property": "electric field gradients and quadrupole couplings", "method": {"name": "r²SCAN+U (U = 2.3 eV on Co and 1.7 eV on Mn)", "program": "dft", "known_error": "In our tests on 74 crystals, none a known magnet or with a U, 83 quadrupole couplings lay typically 10% from the measured ones, but small ones can be far off, and in four salts with nearly degenerate d orbitals Fe's Mössbauer splittings were mostly 1.6 to 3 times too large."}, "notes": ["The gradients are for atoms at rest. Vzz is the tensor's principal value of largest size. A coupling is the size of eQVzz/h, for the isotope's tabulated quadrupole moment Q (Stone, IAEA, INDC(NDS)-0833, 2021). A site's number counts its element's sites in the structure's order.", "The gradients are those of the magnetic state, whose order, uneven filling of the orbitals or slight distortion can give a site a gradient or an asymmetry that the structure's symmetry forbids. Where it makes a site's atoms differ, the largest is given. An NQR line leaves out the hyperfine field of that order, which would split it.", "The remaining notes are on the crystal's structure and ground state.", "In our tests on oxides, the gap in r²SCAN with a U missed measured ones by 0.5 eV on average, and was about as often too wide as too narrow.", "r²SCAN+U can choose the wrong magnetic order, or give one to a crystal that really has none."], "caution": "The crystal's structure or ground state is in some doubt; see the notes after the results.", "values": {"sites": {"Li1": {"Vzz_1e21_V_per_m2": -0.081, "asymmetry": 0.15, "isotope": "7Li", "quadrupole_coupling_size_MHz": 0.079, "highest_NQR_line_MHz": 0.039}, "Li2": {"Vzz_1e21_V_per_m2": -0.077, "asymmetry": 0.48, "isotope": "7Li", "quadrupole_coupling_size_MHz": 0.074, "highest_NQR_line_MHz": 0.038}, "Co1": {"Vzz_1e21_V_per_m2": 10.2, "asymmetry": 0.42, "Vzz_axis": "at 61° to its shortest bond (to O)", "isotope": "59Co", "quadrupole_coupling_size_MHz": 103, "highest_NQR_line_MHz": 21.7}, "Co2": {"Vzz_1e21_V_per_m2": 10.1, "asymmetry": 0.47, "Vzz_axis": "at 61° to its shortest bond (to O)", "isotope": "59Co", "quadrupole_coupling_size_MHz": 103, "highest_NQR_line_MHz": 21.6}, "Co3": {"Vzz_1e21_V_per_m2": 10.3, "asymmetry": 0.51, "Vzz_axis": "at 72° to its shortest bond (to O)", "isotope": "59Co", "quadrupole_coupling_size_MHz": 104, "highest_NQR_line_MHz": 21.8}, "Mn": {"Vzz_1e21_V_per_m2": 3.16, "asymmetry": 0.51, "isotope": "55Mn", "quadrupole_coupling_size_MHz": 25.2, "highest_NQR_line_MHz": 7.24}, "P1": {"Vzz_1e21_V_per_m2": -1.74, "asymmetry": 0.46}, "P2": {"Vzz_1e21_V_per_m2": -1.64, "asymmetry": 0.41}, "P3": {"Vzz_1e21_V_per_m2": -1.6, "asymmetry": 0.36}, "P4": {"Vzz_1e21_V_per_m2": -1.69, "asymmetry": 0.34}, "O1": {"Vzz_1e21_V_per_m2": 8.61, "asymmetry": 0.36, "isotope": "17O", "quadrupole_coupling_size_MHz": 5.33, "highest_NQR_line_MHz": 1.56}, "O2": {"Vzz_1e21_V_per_m2": 8.47, "asymmetry": 0.36, "isotope": "17O", "quadrupole_coupling_size_MHz": 5.25, "highest_NQR_line_MHz": 1.54}, "O3": {"Vzz_1e21_V_per_m2": 8.67, "asymmetry": 0.4, "isotope": "17O", "quadrupole_coupling_size_MHz": 5.36, "highest_NQR_line_MHz": 1.56}, "O4": {"Vzz_1e21_V_per_m2": 8.81, "asymmetry": 0.41, "isotope": "17O", "quadrupole_coupling_size_MHz": 5.45, "highest_NQR_line_MHz": 1.59}, "O5": {"Vzz_1e21_V_per_m2": 8.6, "asymmetry": 0.43, "isotope": "17O", "quadrupole_coupling_size_MHz": 5.32, "highest_NQR_line_MHz": 1.54}, "O6": {"Vzz_1e21_V_per_m2": 8.46, "asymmetry": 0.29, "isotope": "17O", "quadrupole_coupling_size_MHz": 5.24, "highest_NQR_line_MHz": 1.55}, "O7": {"Vzz_1e21_V_per_m2": 8.53, "asymmetry": 0.38, "isotope": "17O", "quadrupole_coupling_size_MHz": 5.28, "highest_NQR_line_MHz": 1.54}, "O8": {"Vzz_1e21_V_per_m2": 8.4, "asymmetry": 0.31, "isotope": "17O", "quadrupole_coupling_size_MHz": 5.2, "highest_NQR_line_MHz": 1.53}, "O9": {"Vzz_1e21_V_per_m2": 8.51, "asymmetry": 0.34, "isotope": "17O", "quadrupole_coupling_size_MHz": 5.27, "highest_NQR_line_MHz": 1.55}, "O10": {"Vzz_1e21_V_per_m2": 8.18, "asymmetry": 0.53, "isotope": "17O", "quadrupole_coupling_size_MHz": 5.07, "highest_NQR_line_MHz": 1.45}, "O11": {"Vzz_1e21_V_per_m2": 7.88, "asymmetry": 0.44, "isotope": "17O", "quadrupole_coupling_size_MHz": 4.88, "highest_NQR_line_MHz": 1.41}, "O12": {"Vzz_1e21_V_per_m2": 8.23, "asymmetry": 0.52, "isotope": "17O", "quadrupole_coupling_size_MHz": 5.09, "highest_NQR_line_MHz": 1.46}}}, "structure": {"cell": {"a": 4.711, "b": 5.968, "c": 10.25, "beta": 89.92}, "sites": [["Li", "2c", 0, 0.2502, 0], ["Li", "2c", 0.4962, 0.2499, 0.493], ["Co", "1a", 0.0186, 0, 0.7147], ["Co", "1a", 0.477, 0, 0.2169], ["Co", "1b", 0.9749, 0.5, 0.2789], ["Mn", "1b", 0.5208, 0.5, 0.7772], ["P", "1a", 0.589, 0, 0.9043], ["P", "1a", 0.9131, 0, 0.402], ["P", "1b", 0.0809, 0.5, 0.587], ["P", "1b", 0.4134, 0.5, 0.0955], ["O", "1a", 0.2361, 0, 0.3986], ["O", "1a", 0.2662, 0, 0.898], ["O", "1a", 0.7062, 0, 0.0448], ["O", "1a", 0.7896, 0, 0.5416], ["O", "1b", 0.2088, 0.5, 0.4483], ["O", "1b", 0.2897, 0.5, 0.9564], ["O", "1b", 0.7365, 0.5, 0.098], ["O", "1b", 0.758, 0.5, 0.5879], ["O", "2c", 0.2132, 0.2943, 0.6584], ["O", "2c", 0.2768, 0.2948, 0.166], ["O", "2c", 0.7294, 0.2034, 0.8344], ["O", "2c", 0.776, 0.2046, 0.3311]], "relaxed_in": "r²SCAN+U (U = 2.3 eV on Co and 1.7 eV on Mn)", "starting_structure": "a calculated one from the Materials Project"}, "ground_state": {"method": "r²SCAN+U", "program": "dft", "energy_above_hull_meV_per_atom": 2, "magnetic_order": "ferrimagnetic"}, "notes_on_the_results": {"notes": ["By Löwdin's projections, Co1's d orbitals hold 7.21 electrons, and dxy + dx²−y² − (dxz + dyz)/2 − dz² is +0.33, with z along the axis of Vzz; Co2's d orbitals hold 7.21 electrons, and dxy + dx²−y² − (dxz + dyz)/2 − dz² is +0.30, with z along the axis of Vzz; Co3's d orbitals hold 7.21 electrons, and dxy + dx²−y² − (dxz + dyz)/2 − dz² is +0.30, with z along the axis of Vzz. These counts move charge from anions to cations, so they compare only between sites with like neighbours, and to about 0.03 electron. A positive imbalance makes Vzz more positive, but uneven p orbitals, which aren't counted, often outweigh it.", "The remaining notes are on the crystal's structure and ground state.", "The electrons with a U may settle in several states, and this is the lowest that a search found in this cell."]}, "run_times": {"this_property": ["r²SCAN+U single point with electric field gradients (28 atoms, 140 k-points, spin-polarised): 1.7 min on 16 vCPUs (Intel Xeon).", "r²SCAN+U single point (28 atoms, 140 k-points, spin-polarised): 2.5 min on 16 vCPUs (Intel Xeon).", "Together these used 68 vCPU-minutes."]}}